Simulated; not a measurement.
{"formula": "CeIn2PuSe4", "space_group": "P2/m", "property": "electric field gradients and quadrupole couplings", "method": {"name": "r²SCAN+rVV10", "program": "dft", "known_error": "In our tests on 74 crystals, none a known magnet or with a U, 83 quadrupole couplings lay typically 10% from the measured ones, but small ones can be far off, and in four salts with nearly degenerate d orbitals Fe's Mössbauer splittings were mostly 1.6 to 3 times too large."}, "notes": ["The gradients are for atoms at rest. Vzz is the tensor's principal value of largest size. A coupling is the size of eQVzz/h, for the isotope's tabulated quadrupole moment Q (Stone, IAEA, INDC(NDS)-0833, 2021). A site's number counts its element's sites in the structure's order.", "Spin–orbit coupling is left out, which can move the gradients at and beside Ce, In and Pu. In our tests it moved some heavy elements' by next to nothing, and Bi's in Bi₂Se₃ by over half.", "The gradients are those of the magnetic state, whose order, uneven filling of the orbitals or slight distortion can give a site a gradient or an asymmetry that the structure's symmetry forbids. Where it makes a site's atoms differ, the largest is given. An NQR line leaves out the hyperfine field of that order, which would split it.", "The remaining notes are on the crystal's structure and ground state.", "r²SCAN leaves the 4f electron of trivalent Ce at the Fermi level, which can make an insulator a metal. A partly filled 4f shell has several states in r²SCAN, and a calculation can end in one that is up to 0.1 eV per atom above the lowest.", "A partly filled 5f shell has several states in r²SCAN, and a calculation can end in one that is up to 0.1 eV per atom above the lowest, with another gap and another ranking of the magnetic orders.", "r²SCAN puts the filled 5f levels of plutonium too high and the empty ones too low, so the real gap may be much wider than r²SCAN's. Spin–orbit coupling, which is left out, splits the 5f bands of plutonium, and may change the band gap markedly.", "r²SCAN+rVV10 can choose the wrong magnetic order, or give one to a crystal that really has none."], "caution": "The crystal's structure or ground state is in some doubt; see the notes after the results.", "structure": {"cell": {"a": 7.362, "b": 4.278, "c": 7.999, "beta": 108.03}, "sites": [["Ce", "1a", 0, 0, 0], ["In", "1f", 0, 0.5, 0.5], ["In", "1g", 0.5, 0, 0.5], ["Pu", "1e", 0.5, 0.5, 0], ["Se", "2m", 0.2668, 0, 0.7866], ["Se", "2n", 0.2428, 0.5, 0.216]], "relaxed_in": "r²SCAN+rVV10", "starting_structure": "a calculated one from the Alexandria database"}, "values": {"sites": {"Ce": {"Vzz_1e21_V_per_m2": null}, "In1": {"Vzz_1e21_V_per_m2": -1.7, "asymmetry": 0.16, "Vzz_axis": "at 45° to its shortest bond (to Se)", "isotope": "115In", "quadrupole_coupling_size_MHz": 31.7, "highest_NQR_line_MHz": 5.27}, "In2": {"Vzz_1e21_V_per_m2": -1.54, "asymmetry": 0.11, "Vzz_axis": "at 47° to its shortest bond (to Se)", "isotope": "115In", "quadrupole_coupling_size_MHz": 28.8, "highest_NQR_line_MHz": 4.79}, "Pu": {"Vzz_1e21_V_per_m2": null}, "Se1": {"Vzz_1e21_V_per_m2": 4.3, "asymmetry": 0.19}, "Se2": {"Vzz_1e21_V_per_m2": 4.03, "asymmetry": 0.25}}}, "ground_state": {"method": "r²SCAN+rVV10", "program": "dft", "energy_above_hull_meV_per_atom": 86, "magnetic_order": "antiferromagnetic"}, "notes_on_the_results": {"notes": ["In 10²¹ V/m², Vzz comes out as +2.46 (asymmetry 0.07) at Ce and +10.6 (asymmetry 0.40) at Pu. That isn't given as a value, since the f shell may be partly filled, and this calculation can't be relied on for which of its orbitals are filled.", "The remaining notes are on the crystal's structure and ground state.", "The ground state's moments on plutonium are the spins alone, without the orbital moments that spin–orbit coupling brings. The real moments on plutonium, and their order, may be quite different, or they may vanish.", "A further run with spin–orbit coupling ended with markedly other moments than the ground state's, which may or may not be the coupling's doing."]}, "run_times": {"this_property": ["r²SCAN+rVV10 single point with electric field gradients, 2 runs (16 atoms, 84 k-points, spin-polarised): 20 to 25 min each on 16 vCPUs (Intel Xeon).", "r²SCAN+rVV10 single point (16 atoms, 84 k-points, spin-polarised): 21 min on 16 vCPUs (Intel Xeon).", "Together these used 18 vCPU-hours."]}}